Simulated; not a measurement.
{"formula": "La2CoO5", "space_group": "Pnma", "property": "relaxed structure and formation energy", "method": {"name": "r²SCAN+U (U = 2.3 eV on Co)", "program": "dft", "known_error": "On oxides and halides with a U in our tests, it missed measured formation enthalpies by 0.03 eV per atom and volumes by 1% on average. Its competing phases and elements may have used any of our builds. Put on one zero, their energies agreed within 0.13 meV per atom in nine of ten, but about one magnetic run in fifty ended in another state."}, "notes": ["A learned potential took the relaxation's first steps, and DFT finished it. No distortion of lower symmetry was looked for, except any that an order of spins or orbitals brings, so the crystal may be unstable against one.", "The hull is built from a list of measured and predicted phases of these elements, in the same method. Most of those were relaxed by a learned potential and then loosely by DFT, which in a few left the potential's cell as it was.", "The energies of the metals with a U, and of O₂, F₂ and Cl₂, each have a shift that is fitted to measured formation enthalpies.", "The states at the Fermi level are averaged over about 0.1 eV.", "A label such as La1 counts that element's sites, in the structure's order.", "The formation energy is relative to double hcp La, Co's fitted energy and O₂'s fitted energy.", "r²SCAN+U can choose the wrong magnetic order, or give one to a crystal that really has none."], "caution": "Some of these results are doubtful; see the notes after them.", "structure": {"cell": {"a": 10.848, "b": 4.001, "c": 11.092}, "sites": [["La", "4c", 0.0726, 0.25, 0.2135], ["La", "4c", 0.1376, 0.25, 0.5653], ["Co", "4c", 0.2121, 0.25, 0.8661], ["O", "4c", 0.0554, 0.25, 0.7972], ["O", "4c", 0.2118, 0.25, 0.0241], ["O", "4c", 0.2521, 0.25, 0.3676], ["O", "4c", 0.2975, 0.25, 0.7269], ["O", "4c", 0.4814, 0.25, 0.0949]], "relaxed_in": "r²SCAN+U (U = 2.3 eV on Co)", "before_relaxation": {"source": "a guess, made by putting other elements into a known structure and scaling its cell", "space_group": "Pnma", "cell": {"a": 10.968, "b": 3.917, "c": 11.292}, "sites": [["La", "4c", 0.0838, 0.25, 0.2144], ["La", "4c", 0.1355, 0.25, 0.5654], ["Co", "4c", 0.2025, 0.25, 0.8708], ["O", "4c", 0.0441, 0.25, 0.814], ["O", "4c", 0.2185, 0.25, 0.0335], ["O", "4c", 0.2535, 0.25, 0.3752], ["O", "4c", 0.287, 0.25, 0.7277], ["O", "4c", 0.4869, 0.25, 0.0986]]}}, "values": {"formation_energy_eV_per_atom": -2.712, "energy_above_hull_meV_per_atom": 94, "band_gap_eV": 0.0, "states_at_fermi_level_per_eV_per_atom": 0.22, "unenhanced_sommerfeld_coefficient_mJ_per_K2_per_mol_of_atoms": 0.52, "density_g_per_cm3": 5.75, "volume_Å3_per_atom": 15.04, "magnetic_order": "antiferromagnetic", "kind_of_order_is_decided_in_this_method": false, "net_moment_μB_per_formula_unit": 0.0, "dimensions_of_bonding": 3, "is_polar": false, "nearest_neighbours_Å": {"Co–O": 1.75, "La–O": 2.34}, "neighbours": {"La1": "7 O at 2.34 to 2.59 Å", "La2": "8 O at 2.40 to 2.72 Å [LaO₈ cube]", "Co": "5 O at 1.75 to 2.04 Å [CoO₅ square pyramid]", "O1, O2 and O4": "1 Co at 1.75 to 1.86 Å and 3 La at 2.44 to 2.72 Å", "O3": "2 Co at 2.04 Å (158° apart) and 2 La at 2.52 and 2.59 Å", "O5": "4 La (1 at 2.34, 2 at 2.40 and 1 at 2.46 Å)"}, "shortest_distances_of_other_pairs_Å": {"La–Co": 3.4, "La–La": 3.88}, "lowest_mixture_of_other_formulas": [{"formula": "LaCoO3", "space_group": "R-3c", "share_of_atoms": 0.625, "formation_energy_eV_per_atom": -2.546, "structure_is_from": "the Materials Project"}, {"formula": "La2O2(O2)", "space_group": "C2/m", "share_of_atoms": 0.375, "formation_energy_eV_per_atom": -3.24, "structure_is_by_analogy": true}], "energy_above_that_mixture_meV_per_atom": 94}, "notes_on_the_results": {"notes": ["Through its 7 O, La1 shares edges with 7 La and 2 Co, and corners with 3 Co. Through its 8 O, La2 shares edges with 9 La and 3 Co. Through its 5 O, Co shares edges with 5 La, and corners with 3 La and 2 Co (Co–O–Co 158°).", "Another structure of this formula, one from Alexandria in space group P1, lies 3 meV per atom below the crystal, which counts as a tie, and has nearly the same volume.", "The magnetic order is undecided, since the lowest states are too close to rank with confidence.", "Occupations of the d shells' natural orbitals, out of 1 for each spin, with U = 2.3 eV on Co: Co, majority 1.00, 0.99 × 2, 0.96, 0.79 and minority 0.99, 0.44, 0.35, 0.23, 0.22.", "The electrons with a U may settle in several states, and this is the lowest that a search found in this cell.", "The crystal comes out as a metal with its U, which suits insulators: a U favours moments, and an order of charges or orbitals that would open a gap can be missed."]}, "run_times": {"relaxation_and_ground_state": ["The learned potential PET-OMat, first guess at the structure, which DFT may not use (32 atoms): 14 s on 4 vCPUs (AMD EPYC).", "r²SCAN+U single point, 17 runs (32 atoms, spin-polarised): from 35 s (12 k-points, light settings) to 77 s (20 k-points) on 4 vCPUs, summing to 15 min.", "r²SCAN+U single point, 16 runs: from 12 s (32 atoms, 72 k-points, light settings) to 86 s (32 atoms, 192 k-points, spin-polarised) on 16 vCPUs, summing to 12 min.", "r²SCAN+U search for the lowest filling of the orbitals, 2 runs (32 atoms, 6 k-points, spin-polarised, light settings): 50 s to 7.1 min each on 4 vCPUs (AMD EPYC).", "r²SCAN+U relaxation, 2 runs (32 atoms, 90 k-points): 33 s (7 steps) and 3.6 min (spin-polarised, 11 steps) on 16 vCPUs.", "r²SCAN+U single point with band energies (32 atoms, 192 k-points, bands at 120 k-points, spin-polarised): 2.9 min on 16 vCPUs (AMD EPYC).", "Together these used 6.5 vCPU-hours."]}}